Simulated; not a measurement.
{"formula": "C4H5CdN3O6", "space_group": "P2_1/c", "property": "relaxed structure and formation energy", "method": {"name": "r²SCAN+rVV10", "program": "dft", "known_error": "On molecular and organic crystals with hydrogen in our tests, none with a Hubbard U, it put 14 formation energies 0.1 eV per atom below their measured enthalpies, and made volumes 5% too small, on average. Its competing phases and elements may have used any of our builds. Put on one zero, their energies agreed within 0.13 meV per atom in nine of ten, but about one magnetic run in fifty ended in another state."}, "notes": ["The hull is built from a list of measured and predicted phases of these elements, in the same method. Most of those were relaxed by a learned potential and then loosely by DFT, which in a few left the potential's cell as it was.", "The formation energy leaves out zero-point energy, which matters with so much hydrogen, and in our tests those of compounds rich in N–H bonds lay 0.06 to 0.19 eV per atom below their measured enthalpies.", "An organic compound can lie far above the hull and still keep, since its bonds change only over high barriers.", "The groups are judged by their atoms' distances, and leave out bonds to metals.", "A label such as C1 counts that element's sites, in the structure's order.", "The formation energy is relative to hcp Cd, graphite, O₂ molecules, N₂ molecules and H₂ molecules.", "Our list of phases has no other structure of this formula, so none was compared.", "The gap in r²SCAN+rVV10 is typically 20 to 30% too narrow, by our tests."], "structure": {"cell": {"a": 7.395, "b": 9.946, "c": 10.518, "beta": 93.24}, "sites": [["Cd", "4e", 0.198, 0.0918, 0.321], ["C", "4e", 0.114, 0.1812, 0.0343], ["C", "4e", 0.2126, 0.0502, 0.0302], ["C", "4e", 0.3607, 0.6203, 0.5964], ["C", "4e", 0.4648, 0.7217, 0.6757], ["O", "4e", 0.0697, 0.2376, 0.9313], ["O", "4e", 0.0781, 0.0175, 0.6865], ["O", "4e", 0.0842, 0.2219, 0.1451], ["O", "4e", 0.2505, 0.5573, 0.9803], ["O", "4e", 0.4734, 0.7061, 0.7927], ["O", "4e", 0.4627, 0.1873, 0.389], ["N", "4e", 0.2534, 0.5141, 0.425], ["N", "4e", 0.2766, 0.5123, 0.6374], ["N", "4e", 0.3467, 0.6215, 0.4687], ["H", "4e", 0.065, 0.1158, 0.6702], ["H", "4e", 0.1469, 0.4908, 0.2691], ["H", "4e", 0.1942, 0.5357, 0.0605], ["H", "4e", 0.3714, 0.5902, 1.0042], ["H", "4e", 0.3987, 0.6902, 0.4057]], "relaxed_in": "r²SCAN+rVV10", "before_relaxation": {"source": "a measured one from the Crystallography Open Database", "space_group": "P2_1/c", "cell": {"a": 7.345, "b": 10.222, "c": 10.635, "beta": 94.5}, "sites": [["Cd", "4e", 0.2003, 0.1011, 0.3218], ["C", "4e", 0.1165, 0.1837, 0.0341], ["C", "4e", 0.2136, 0.0537, 0.0335], ["C", "4e", 0.3538, 0.6136, 0.6073], ["C", "4e", 0.4523, 0.7158, 0.6888], ["O", "4e", 0.0718, 0.2384, 0.9367], ["O", "4e", 0.073, 0.0138, 0.6893], ["O", "4e", 0.0874, 0.2265, 0.147], ["O", "4e", 0.2754, 0.5311, 0.986], ["O", "4e", 0.445, 0.7078, 0.8003], ["O", "4e", 0.4702, 0.1997, 0.3741], ["N", "4e", 0.2509, 0.5095, 0.4343], ["N", "4e", 0.2748, 0.5052, 0.6448], ["N", "4e", 0.3419, 0.616, 0.4793], ["H", "4e", 0.0584, 0.0907, 0.7075], ["H", "4e", 0.1218, 0.5295, 0.2476], ["H", "4e", 0.1973, 0.5245, 0.0367], ["H", "4e", 0.3386, 0.597, 0.9961], ["H", "4e", 0.3858, 0.6762, 0.434]]}}, "values": {"formation_energy_eV_per_atom": -0.793, "energy_above_hull_meV_per_atom": 127, "cohesive_energy_eV_per_atom": 4.76, "band_gap_eV": 3.93, "gap_is_direct": false, "least_direct_gap_eV": 3.99, "density_g_per_cm3": 2.61, "volume_Å3_per_atom": 10.16, "magnetic_order": "none", "covalent_groups_of_non_metals_per_formula_unit": {"C4HN3O4": 1, "H2O": 2}, "dimensions_of_bonding": 2, "is_polar": false, "nearest_neighbours_Å": {"O–H": 0.97, "N–H": 1.04, "C–O": 1.24, "C–N": 1.33, "Cd–O": 2.25}, "neighbours": {"Cd": "5 O at 2.25 to 2.37 Å and 1 N at 2.29 Å [CdO₅N octahedron, angles 72 to 107°]", "C1 and C4": "2 O at 1.24 to 1.27 Å (127 to 128° apart) and 1 C at 1.49 Å", "C2 and C3": "2 N at 1.33 to 1.35 Å (109 to 113° apart) and 1 C at 1.49 Å", "O1, O3 and O6": "1 C at 1.25 to 1.27 Å and 1 Cd at 2.26 to 2.37 Å (C–O–Cd 118 to 133°)", "O2 and O4": "2 H at 0.97 to 1.00 Å (106° apart) and 1 Cd at 2.25 to 2.31 Å", "O5": "1 C at 1.24 Å", "N1": "1 C at 1.33 Å and 1 N at 1.34 Å (C–N–N 104°)", "N2": "2 C at 1.33 and 1.35 Å (105° apart) and 1 Cd at 2.29 Å", "N3": "1 H at 1.04 Å, 1 N at 1.34 Å and 1 C at 1.34 Å (N–N–C 110°)", "H1 and H3": "1 O at 0.99 to 1.00 Å, facing 1 O at 1.64 to 1.70 Å (O–H···O 170 to 172°)", "H2": "1 O at 0.99 Å, facing 1 N at 1.79 Å (O–H···N 174°)", "H4": "1 O at 0.97 Å, facing 1 O at 1.88 Å (O–H···O 152°)", "H5": "1 N at 1.04 Å, facing 1 O at 1.69 Å (N–H···O 175°)"}, "lowest_mixture_of_other_formulas": [{"formula": "NH4HCO3", "space_group": "Pccn", "share_of_atoms": 0.526, "formation_energy_eV_per_atom": -0.965, "structure_is_from": "the Materials Project"}, {"formula": "CdCO3", "space_group": "R-3c", "share_of_atoms": 0.263, "formation_energy_eV_per_atom": -1.547, "structure_is_from": "the Materials Project"}, {"formula": "N2", "space_group": "P4_2/mnm", "share_of_atoms": 0.105, "formation_energy_eV_per_atom": -0.047, "structure_is_from": "the Materials Project"}, {"formula": "C", "share_of_atoms": 0.105}], "energy_above_that_mixture_meV_per_atom": 127}, "measured": ["Measured at 298 K: a = 7.345 Å, b = 10.222 Å, c = 10.635 Å and β = 94.50° (Ma et al., Dalton Transactions, 2010; COD 7025452). The relaxed volume is 3.0% smaller. In the measured cell, the relaxed fractional coordinates put the farthest atom 0.49 Å from its measured place. One C atom's 2 nearest O in the measured crystal lie at a mean of 1.22 Å, and in the relaxed one the same atoms lie at a mean of 1.25 Å. Either the calculation or the measurement may be at fault, since published coordinates are often much less sure than the cell.", "Measured: volume 10.47 Å³/atom (298 K, diffraction)."], "notes_on_the_results": {"notes": ["DFT reaches this structure both by itself and after a learned potential has taken the relaxation's first steps. No distortion of lower symmetry was looked for, except any that an order of spins or orbitals brings, so the crystal may be unstable against one.", "The strongest bonds, judged by their lengths, form layers, and the shortest contact between those is O–H at 1.64 Å. Between atoms other than H it is O–O at 2.63 Å.", "The relaxed crystal is itself among the listed phases, and the Materials Project or the COD lists a sample in its space group.", "No moments survive from a start with parallel spins.", "The band gap is indirect, from Γ to the zone-boundary point k = (0.5, 0, 0). The least direct gap lies at a point near k = (0.29, 0.06, −0.06). Here k is in the reciprocal axes of the conventional cell."]}, "run_times": {"relaxation_and_ground_state": ["The learned potential PET-MAD, first guess at the structure, which DFT may not use (76 atoms): 41 s on 4 vCPUs (AMD EPYC).", "r²SCAN+rVV10 single point, 2 runs (76 atoms, 12 k-points, spin-polarised): 17 to 19 s each on 16 vCPUs.", "r²SCAN+rVV10 relaxation, 2 runs (76 atoms, 12 k-points): 67 s (10 steps) and 2.1 min (12 steps) on 4 vCPUs (Intel Xeon 6975P-C).", "r²SCAN+rVV10 relaxation (76 atoms, 54 k-points, 2 steps): 25 s on 16 vCPUs (Intel Xeon Platinum 8488C).", "r²SCAN+rVV10 single point with band energies (76 atoms, 12 k-points, bands at 60 k-points): 36 s on 16 vCPUs (AMD EPYC).", "r²SCAN+rVV10 single point with band energies (76 atoms, 12 k-points, bands at 29 k-points): 4 s on one H100 GPU.", "Together these used 41 vCPU-minutes and 4 s of an H100."]}}